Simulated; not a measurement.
{"material": "amorphous Sc₀.₆Ge₀.₄O₁.₂₄N₀.₃₁ on 4H-SiC", "family": "amorphous insulators on GaN and silicon carbide", "design": {"channel": "4H-SiC", "host": "Sc", "guest": "Ge", "share": 0.4, "nitrogen": 0.2}, "what": "one cell of amorphous Sc₀.₆Ge₀.₄O₁.₂₄N₀.₃₁", "formula": "Sc27Ge18N15O54", "method": "Quenched from the melt with the learned potential PET-MAD, which also gave the vibrations, and relaxed with its cell in r²SCAN (our DFT code). The gap with vibrations is from one snapshot, so its difference from the gap at rest is noisy. A gap is at Γ. It passes over one filled level for every 20 anions, and up to as many empty ones that are spread over fewer than ten atoms. The optical permittivity is from r²SCAN in VASP.", "check_against_measurements": {"summary": "Barriers for holes were compared with 18 photoemission values from three groups, mostly of simple oxides on GaN. A change of insulator within one group's values was 0.63 eV off, against 1.03 eV for predicting no change, but among the metal oxides alone it was hardly better than predicting no change. Barriers for electrons failed the same check (1.6 eV off, no better than no change), and oxynitrides, the interface's own dipole and the other properties are unchecked.", "properties": {"barrier for holes": {"bar": "missed, with an error in a change of 0.63 eV, where 0.5 was allowed and predicting no change gives 1.03", "least_change_taken_as_resolved": "0.65 eV"}}, "failed": {"barrier for electrons": "an error in a change of 1.63 eV, against a bar of 0.50 and 1.60 for predicting no change"}}, "known_limit": "Against 12 measured cases on GaN and SiC, ten of this method's conduction edges were within about 0.8 eV, as often high as low. MgO's was about 3 eV too low, and that of an oxide of Al and Ti 1.5 eV too high. So a change in the barrier for electrons between insulators was no better than predicting none.", "caveats": ["By our own rule, a cell is partly crystallised if its cations' strongest Bragg peak is over half a perfect crystal's. Glassy ones have 0.15 to 0.4 of it, and some lie between.", "The hybrid's gaps of these glasses can miss those of real films by about 2 eV either way. Silica's is 9.9 eV against a measured 8.9 (Afanas'ev and Stesmans, 2000), and MgO's barriers on GaN are 2.3 eV for holes and 0.1 for electrons, against a measured 1.2 and 2.8 (Supardan and colleagues, 2019)."], "quench_ps": 15.3, "partly_crystallised": false, "density_g_cm3": 3.933, "optical_permittivity_zz": 3.942, "gap_ev": {"r2scan": 3.614, "hse06": 4.567, "dielectric_dependent_pbe0": 5.343, "dielectric_dependent_pbe0_with_vibrations": 5.191}, "cations": {"Ge": {"anions_around": 4.056, "median_bond_angstrom": 1.798}, "Sc": {"anions_around": 5.556, "median_bond_angstrom": 2.115}}, "largest_force_left_ev_angstrom": 0.026, "structure_from_learned_potential": {"lattice_angstrom": [[11.49, 0.0, 0.0], [0.0, 11.49, 0.0], [0.0, 0.0, 11.49]], "sites_fractional": [["O", 0.3203, 0.9718, 0.4326], ["O", 0.4767, 0.1865, 0.0302], ["Sc", 0.1295, 0.0972, 0.9647], ["Sc", 0.8624, 0.2617, 0.8876], ["Ge", 0.4557, 0.3341, 0.0266], ["O", 0.016, 0.2622, 0.6298], ["O", 0.5414, 0.2987, 0.6885], ["Sc", 0.3044, 0.3736, 0.2415], ["Ge", 0.4942, 0.7107, 0.7986], ["O", 0.2305, 0.7549, 0.3691], ["Ge", 0.8545, 0.2118, 0.3851], ["N", 0.4745, 0.8595, 0.8095], ["O", 0.4795, 0.7722, 0.2663], ["Ge", 0.9637, 0.8826, 0.0715], ["Ge", 0.0887, 0.1746, 0.2506], ["Ge", 0.5044, 0.1704, 0.4374], ["Sc", 0.3939, 0.1958, 0.6803], ["N", 0.9976, 0.2652, 0.3397], ["Ge", 0.7502, 0.0068, 0.9809], ["O", 0.1011, 0.6173, 0.7989], ["O", 0.139, 0.5437, 0.008], ["O", 0.5128, 0.0933, 0.7842], ["Sc", 0.5514, 0.9252, 0.2042], ["Sc", 0.8465, 0.0004, 0.2505], ["O", 0.764, 0.7918, 0.5357], ["N", 0.5815, 0.0922, 0.5453], ["O", 0.3561, 0.5356, 0.2729], ["Ge", 0.3267, 0.656, 0.6142], ["N", 0.9622, 0.4943, 0.6335], ["Sc", 0.3909, 0.8022, 0.4166], ["O", 0.4338, 0.6114, 0.0165], ["N", 0.0261, 0.3734, 0.8595], ["Sc", 0.2935, 0.899, 0.7969], ["O", 0.2347, 0.7727, 0.9201], ["O", 0.1365, 0.8872, 0.7272], ["Sc", 0.686, 0.955, 0.4717], ["Sc", 0.6771, 0.4274, 0.4069], ["N", 0.6766, 0.5846, 0.0769], ["O", 0.2553, 0.9554, 0.2167], ["O", 0.6898, 0.9575, 0.6775], ["N", 0.3749, 0.6119, 0.757], ["O", 0.7634, 0.1738, 0.2609], ["O", 0.8704, 0.7702, 0.7668], ["Ge", 0.3213, 0.0625, 0.3065], ["Sc", 0.1795, 0.2467, 0.5045], ["O", 0.371, 0.2197, 0.5025], ["O", 0.109, 0.0847, 0.53], ["O", 0.9424, 0.8426, 0.2204], ["N", 0.6203, 0.6219, 0.8289], ["O", 0.7937, 0.347, 0.0253], ["Sc", 0.9735, 0.4372, 0.2926], ["Sc", 0.2042, 0.937, 0.5652], ["Sc", 0.5997, 0.2051, 0.1954], ["O", 0.3133, 0.3774, 0.061], ["Sc", 0.5088, 0.6084, 0.2169], ["O", 0.1271, 0.7042, 0.1766], ["O", 0.3308, 0.025, 0.6712], ["N", 0.8802, 0.0147, 0.0643], ["O", 0.2283, 0.2621, 0.6801], ["Ge", 0.8861, 0.3485, 0.6176], ["Ge", 0.0341, 0.6358, 0.073], ["O", 0.1822, 0.6278, 0.5766], ["Ge", 0.0835, 0.5194, 0.5338], ["O", 0.7469, 0.1195, 0.8752], ["O", 0.4312, 0.64, 0.503], ["N", 0.9563, 0.746, 0.9891], ["O", 0.4484, 0.9018, 0.0661], ["O", 0.2953, 0.009, 0.9355], ["N", 0.4799, 0.0874, 0.2919], ["O", 0.5215, 0.3701, 0.1609], ["O", 0.0142, 0.1438, 0.8423], ["O", 0.9243, 0.964, 0.6506], ["Sc", 0.2707, 0.6099, 0.9098], ["Sc", 0.1047, 0.865, 0.296], ["Sc", 0.1951, 0.6013, 0.3072], ["Sc", 0.0455, 0.7782, 0.8188], ["N", 0.7811, 0.3185, 0.734], ["O", 0.5445, 0.8462, 0.5049], ["Ge", 0.7838, 0.4719, 0.1101], ["Sc", 0.4989, 0.95, 0.6495], ["O", 0.6326, 0.0422, 0.0809], ["Ge", 0.81, 0.8635, 0.664], ["O", 0.1431, 0.431, 0.2182], ["Ge", 0.5691, 0.5547, 0.9657], ["O", 0.105, 0.9337, 0.037], ["O", 0.6973, 0.9217, 0.2993], ["O", 0.7183, 0.8652, 0.9376], ["Ge", 0.1021, 0.2589, 0.7734], ["Sc", 0.1384, 0.3627, 0.0177], ["O", 0.6201, 0.5867, 0.3481], ["Ge", 0.9875, 0.5108, 0.7925], ["O", 0.6555, 0.5163, 0.5685], ["N", 0.8152, 0.3335, 0.4774], ["Sc", 0.2789, 0.8776, 0.0611], ["O", 0.935, 0.5299, 0.1311], ["O", 0.0539, 0.8819, 0.4642], ["O", 0.329, 0.8117, 0.608], ["O", 0.5722, 0.291, 0.3678], ["Sc", 0.6181, 0.6731, 0.497], ["O", 0.1797, 0.4161, 0.4732], ["O", 0.8645, 0.5544, 0.8691], ["O", 0.0315, 0.568, 0.3946], ["Sc", 0.6598, 0.156, 0.711], ["Sc", 0.7818, 0.7033, 0.9104], ["Ge", 0.9768, 0.0076, 0.5133], ["O", 0.0872, 0.2089, 0.0983], ["O", 0.0345, 0.0338, 0.27], ["O", 0.2077, 0.2442, 0.9022], ["Sc", 0.4823, 0.0273, 0.948], ["O", 0.7897, 0.4303, 0.259], ["N", 0.8512, 0.0596, 0.4378], ["N", 0.2376, 0.1977, 0.3057], ["O", 0.5302, 0.4104, 0.9142], ["Sc", 0.6361, 0.4345, 0.721]]}, "structure_after_r2scan": {"lattice_angstrom": [[11.248, -0.085, 0.178], [-0.085, 11.518, -0.079], [0.178, -0.079, 11.72]], "sites_fractional": [["O", 0.3189, 0.9714, 0.4284], ["O", 0.5042, 0.1737, 0.0216], ["Sc", 0.0871, 0.0936, 0.9773], ["Sc", 0.8466, 0.2682, 0.8909], ["Ge", 0.4636, 0.3163, 0.0232], ["O", 0.01, 0.2572, 0.6337], ["O", 0.5363, 0.2993, 0.6914], ["Sc", 0.3178, 0.3708, 0.2291], ["Ge", 0.4848, 0.7054, 0.8177], ["O", 0.2323, 0.7534, 0.3587], ["Ge", 0.8578, 0.2135, 0.3927], ["N", 0.4728, 0.8568, 0.8046], ["O", 0.4883, 0.7765, 0.2686], ["Ge", 0.9688, 0.8766, 0.0713], ["Ge", 0.093, 0.1795, 0.2547], ["Ge", 0.5059, 0.1694, 0.4375], ["Sc", 0.3886, 0.1939, 0.6802], ["N", 0.0046, 0.2703, 0.3499], ["Ge", 0.7603, 0.0122, 0.9841], ["O", 0.1004, 0.6135, 0.7958], ["O", 0.1385, 0.5398, 0.005], ["O", 0.5071, 0.0924, 0.7753], ["Sc", 0.5587, 0.9296, 0.2051], ["Sc", 0.8413, 0.0103, 0.2411], ["O", 0.7694, 0.7931, 0.5427], ["N", 0.5838, 0.0931, 0.5425], ["O", 0.3636, 0.535, 0.2638], ["Ge", 0.3269, 0.659, 0.6095], ["N", 0.9604, 0.4923, 0.6352], ["Sc", 0.3916, 0.8044, 0.4152], ["O", 0.4287, 0.6357, 0.9713], ["N", 0.0209, 0.3741, 0.8603], ["Sc", 0.2896, 0.904, 0.7952], ["O", 0.2269, 0.7737, 0.9112], ["O", 0.1308, 0.8882, 0.7271], ["Sc", 0.6909, 0.9541, 0.4718], ["Sc", 0.6762, 0.4272, 0.4204], ["N", 0.6566, 0.5762, 0.0927], ["O", 0.2653, 0.9512, 0.2128], ["O", 0.6911, 0.9642, 0.6769], ["N", 0.3746, 0.6112, 0.7451], ["O", 0.774, 0.1822, 0.2668], ["O", 0.8717, 0.7855, 0.7703], ["Ge", 0.3247, 0.061, 0.3038], ["Sc", 0.1822, 0.2506, 0.5091], ["O", 0.3695, 0.217, 0.5061], ["O", 0.1138, 0.0866, 0.5212], ["O", 0.9365, 0.8489, 0.2166], ["N", 0.6228, 0.6229, 0.8346], ["O", 0.7733, 0.3432, 0.0373], ["Sc", 0.977, 0.4351, 0.2876], ["Sc", 0.2015, 0.9378, 0.5657], ["Sc", 0.6122, 0.2058, 0.1972], ["O", 0.316, 0.3614, 0.0502], ["Sc", 0.5251, 0.6129, 0.2386], ["O", 0.1182, 0.6976, 0.1775], ["O", 0.3271, 0.0239, 0.6674], ["N", 0.9044, 0.0163, 0.0443], ["O", 0.2222, 0.2587, 0.6864], ["Ge", 0.8825, 0.3468, 0.6216], ["Ge", 0.0307, 0.6309, 0.071], ["O", 0.1767, 0.6381, 0.5749], ["Ge", 0.0841, 0.5218, 0.5341], ["O", 0.7317, 0.1212, 0.8846], ["O", 0.4303, 0.6415, 0.4944], ["N", 0.9556, 0.7413, 0.9903], ["O", 0.4661, 0.9058, 0.0633], ["O", 0.31, 0.0043, 0.9339], ["N", 0.4871, 0.0874, 0.2937], ["O", 0.5079, 0.3518, 0.164], ["O", 0.9859, 0.1468, 0.8458], ["O", 0.9295, 0.9729, 0.6408], ["Sc", 0.2572, 0.6092, 0.8904], ["Sc", 0.1067, 0.8643, 0.2894], ["Sc", 0.1981, 0.5991, 0.2998], ["Sc", 0.049, 0.7751, 0.8209], ["N", 0.7746, 0.3218, 0.7395], ["O", 0.5476, 0.8452, 0.5061], ["Ge", 0.7724, 0.4692, 0.1214], ["Sc", 0.4976, 0.9469, 0.6471], ["O", 0.6724, 0.0458, 0.1135], ["Ge", 0.8146, 0.8723, 0.6641], ["O", 0.1476, 0.4307, 0.2147], ["Ge", 0.5676, 0.5563, 0.9678], ["O", 0.115, 0.9299, 0.0425], ["O", 0.7008, 0.9217, 0.3047], ["O", 0.7117, 0.8724, 0.9473], ["Ge", 0.0895, 0.2522, 0.777], ["Sc", 0.1374, 0.3574, 0.0157], ["O", 0.633, 0.5909, 0.3623], ["Ge", 0.9825, 0.5072, 0.7913], ["O", 0.6507, 0.5176, 0.5771], ["N", 0.8069, 0.3269, 0.4887], ["Sc", 0.2915, 0.8804, 0.0532], ["O", 0.9289, 0.5235, 0.1277], ["O", 0.0554, 0.8826, 0.4549], ["O", 0.3291, 0.8149, 0.603], ["O", 0.5724, 0.2935, 0.3704], ["Sc", 0.6213, 0.6756, 0.5087], ["O", 0.1878, 0.4194, 0.4854], ["O", 0.859, 0.5596, 0.8672], ["O", 0.0337, 0.5594, 0.3951], ["Sc", 0.6563, 0.1592, 0.7064], ["Sc", 0.7804, 0.7117, 0.9035], ["Ge", 0.9793, 0.0094, 0.5018], ["O", 0.0747, 0.2163, 0.1064], ["O", 0.0372, 0.0375, 0.2656], ["O", 0.1861, 0.2262, 0.9049], ["Sc", 0.4936, 0.0137, 0.9303], ["O", 0.7856, 0.4291, 0.2664], ["N", 0.853, 0.0595, 0.4315], ["N", 0.247, 0.1993, 0.2982], ["O", 0.5325, 0.4102, 0.9202], ["Sc", 0.6287, 0.4384, 0.7266]]}, "run_times": ["r²SCAN and HSE06 on the channel's crystal in our DFT code (8 atoms): 8 s on 16 vCPUs (Intel Xeon).", "melt, quench and vibrations of the glass with PET-MAD, 6 runs (114 atoms): 2,421 to 2,830 s each on 4 vCPUs (AMD EPYC).", "r²SCAN relaxation of the glass in our DFT code, 6 runs (114 atoms): 245 to 804 s each on 16 vCPUs (AMD EPYC, Intel Xeon).", "levels of the glass in our DFT code, once with HSE06 and twice with dielectric-dependent PBE0, 6 runs (114 atoms): 308 to 1,534 s each on 16 vCPUs (AMD EPYC, Intel Xeon).", "melt and quench of the insulator on the channel with PET-MAD, 10 runs (286 atoms): 560 to 1,545 s each on 16 vCPUs (AMD EPYC, Intel Xeon).", "r²SCAN relaxation of the stack in our DFT code, 10 runs (382 atoms): 212 to 466 s each on 16 vCPUs (AMD EPYC, Intel Xeon)."]}